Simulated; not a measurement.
{"formula": "Ba5SrAu4", "space_group": "C2/m", "property": "electric field gradients and quadrupole couplings", "method": {"name": "r²SCAN", "program": "dft", "known_error": "These runs use's own PAW data, which differ from the ground state's."}, "notes": ["The gradients are for atoms at rest. Vzz is the tensor's principal value of largest size. A coupling is the size of eQVzz/h, for the isotope's tabulated quadrupole moment Q (Stone, IAEA, INDC(NDS)-0833, 2021). A site's number counts its element's sites in the structure's order.", "Spin–orbit coupling is left out, which can move the gradients at and beside Au. In our tests it moved some heavy elements' by next to nothing, and Bi's in Bi₂Se₃ by over half."], "caution": "Some of these results are doubtful; see the notes after them.", "values": {"sites": {"Ba1": {"Vzz_1e21_V_per_m2": 8.29, "asymmetry": 0.05, "isotope": "137Ba", "quadrupole_coupling_size_MHz": 47.3, "highest_NQR_line_MHz": 23.6}, "Ba2": {"Vzz_1e21_V_per_m2": -3.64, "asymmetry": 0.55, "isotope": "137Ba", "quadrupole_coupling_size_MHz": 20.8, "highest_NQR_line_MHz": 10.9}, "Ba3": {"Vzz_1e21_V_per_m2": -0.8, "asymmetry": 0.06, "isotope": "137Ba", "quadrupole_coupling_size_MHz": 4.58, "highest_NQR_line_MHz": 2.29}, "Sr": {"Vzz_1e21_V_per_m2": 0.51, "asymmetry": 0.12, "isotope": "87Sr", "quadrupole_coupling_size_MHz": 3.78, "highest_NQR_line_MHz": 0.63}, "Au1": {"Vzz_1e21_V_per_m2": -7.45, "asymmetry": 0.47, "Vzz_axis": "along its bonds to Ba and Sr", "isotope": "197Au", "quadrupole_coupling_size_MHz": 98.5, "highest_NQR_line_MHz": 51.0}, "Au2": {"Vzz_1e21_V_per_m2": 8.22, "asymmetry": 0.27, "Vzz_axis": "towards a neighbouring Ba", "isotope": "197Au", "quadrupole_coupling_size_MHz": 109, "highest_NQR_line_MHz": 55.0}}}, "structure": {"cell": {"a": 20.308, "b": 4.69, "c": 9.349, "beta": 103.89}, "sites": [["Ba", "2a", 0, 0, 0], ["Ba", "4i", 0.3339, 0, 0.6511], ["Ba", "4i", 0.3374, 0, 0.1766], ["Sr", "2c", 0, 0, 0.5], ["Au", "4i", 0.1658, 0, 0.5898], ["Au", "4i", 0.4994, 0, 0.7449]], "relaxed_in": "r²SCAN", "starting_structure": "a calculated one from the Alexandria database"}, "ground_state": {"method": "r²SCAN", "program": "dft", "energy_above_hull_meV_per_atom": 29, "magnetic_order": "none"}, "notes_on_the_results": {"notes": ["By Löwdin's projections in the DFT code, Au1's d orbitals hold 9.70 electrons, and dxy + dx²−y² − (dxz + dyz)/2 − dz² is −0.01, with z along the axis of Vzz; Au2's d orbitals hold 9.72 electrons, and dxy + dx²−y² − (dxz + dyz)/2 − dz² is +0.02, with z along the axis of Vzz. These counts move charge from anions to cations, so they compare only between sites with like neighbours, and to about 0.03 electron. A positive imbalance makes Vzz more positive, but uneven p orbitals, which aren't counted, often outweigh it.", "The gradient at Au1 and Au2 is less sure than the known error says. Those of linear gold(I) were 11 to 38% too small, and those of square-planar gold(III) up to 1.9 mm/s off, most of all where the measured one is near zero.", "At Ba1, Ba2, Ba3 and Sr, a coarser mesh of k-points may change the gradient by up to a quarter, or by 0.04 × 10²¹ V/m² where it is small."]}, "run_times": {"this_property": ["r²SCAN single point with electric field gradients (10 atoms, 972 k-points): 71 s on 16 vCPUs (Intel Xeon).", "r²SCAN single point with electric field gradients on a coarser k-mesh as a check (10 atoms, 525 k-points): 2.2 min on 4 vCPUs (Intel Xeon).", "r²SCAN single point (10 atoms, 240 k-points): 23 s on 16 vCPUs (AMD EPYC).", "Together these used 34 vCPU-minutes."]}}